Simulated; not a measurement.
{"formula": "HfGe2F8", "space_group": "C2/m", "property": "Seebeck coefficient against doping and temperature", "of": {"carriers": "electrons"}, "method": {"name": "Boltzmann equation at a constant relaxation time, on HSE06's bands with spin–orbit coupling, as our own script fitted them to its levels and r²SCAN's", "program": "The DFT code and BoltzTraP2 26.3.1", "known_error": "In our only tests with gaps over 1 eV in r²SCAN, on three oxides and TiCoSb, whose gaps reach 2.2 eV, it fell short of all 14 measured coefficients, typically by a third."}, "notes": ["BoltzTraP2 interpolated the bands from 578 k-points that symmetry leaves distinct, and misses further points near the edges by about 1 meV.", "Each mass is that of one parabolic band with as many electrons and the same conductivity or Seebeck coefficient.", "While one sign of carrier conducts, the coefficient depends on how the relaxation time changes with energy, and not on its length. The second set of values has scattering in proportion to the density of states, which in doped crystals missed measurements by more, nearly always falling short, and sometimes had the wrong sign.", "The highest power factor is sought among the dopings of 10¹⁷ to 10²¹ per cm³ that give the coefficient the carriers' own sign, and leave the Fermi level within 0.5 eV of the gap.", "Doping only moves the Fermi level in the static crystal's bands, which is crude at 10²¹ per cm³. Phonon drag and polarons are left out, and whether the crystal can be so doped or so heated isn't calculated.", "The remaining notes are on the crystal's structure and ground state.", "The gap of a halide in r²SCAN+rVV10 is typically 25 to 35% too narrow, by our tests."], "caution": "Some of these results are doubtful; see the notes after them.", "structure": {"cell": {"a": 9.212, "b": 7.24, "c": 5.093, "beta": 104.22}, "sites": [["Hf", "2a", 0, 0, 0], ["Ge", "4i", 0.3565, 0, 0.7154], ["F", "4i", 0.1309, 0, 0.7346], ["F", "4i", 0.3843, 0, 0.0846], ["F", "8j", 0.1279, 0.1963, 0.218]], "relaxed_in": "r²SCAN+rVV10", "starting_structure": "a calculated one from the Alexandria database"}, "values": {"net_doping_per_cm3": [1e+18, 1e+19, 1e+20, 1e+21], "seebeck_coefficient_microvolt_per_K": {"300 K": [-642, -444, -249, -72], "600 K": [-709, -511, -313, -121], "900 K": [-745, -547, -349, -153]}, "seebeck_coefficient_with_scattering_by_density_of_states_microvolt_per_K": {"300 K": [-603, -406, -218, -61], "600 K": [-684, -486, -289, -100], "900 K": [-718, -520, -321, -124]}, "seebeck_coefficient_by_axis_microvolt_per_K": {"best conducting": {"300 K": [-643, -445, -249, -72], "600 K": [-708, -509, -311, -117], "900 K": [-739, -541, -342, -144]}, "second": {"300 K": [-645, -447, -252, -76], "600 K": [-715, -517, -319, -128], "900 K": [-752, -554, -356, -161]}, "third": {"300 K": [-584, -386, -191, -55], "600 K": [-732, -535, -346, -254], "900 K": [-900, -702, -508, -340]}}, "conductivity_over_relaxation_time_1e18_per_ohm_m_s": {"300 K": [0.026, 0.26, 2.6, 23], "600 K": [0.024, 0.24, 2.3, 22], "900 K": [0.021, 0.21, 2.1, 19]}, "conductivity_over_relaxation_time_by_axis_1e18_per_ohm_m_s": {"best conducting": {"300 K": [0.063, 0.63, 6.2, 57], "600 K": [0.057, 0.57, 5.7, 52], "900 K": [0.05, 0.5, 4.9, 44]}, "second": {"300 K": [0.014, 0.14, 1.4, 13], "600 K": [0.013, 0.13, 1.3, 12], "900 K": [0.012, 0.12, 1.2, 11]}, "third": {"300 K": [0.0014, 0.014, 0.13, 0.58], "600 K": [0.00098, 0.0098, 0.094, 0.86], "900 K": [0.0014, 0.014, 0.14, 1.7]}}, "fermi_level_above_the_conduction_band_bottom_eV": {"300 K": [-0.13, -0.07, -0.01, 0.11], "600 K": [-0.31, -0.19, -0.07, 0.09], "900 K": [-0.51, -0.33, -0.15, 0.06]}, "conductivity_mass_in_electron_masses": {"300 K": [1.1, 1.1, 1.1, 1.2], "600 K": [1.2, 1.2, 1.2, 1.3], "900 K": [1.3, 1.3, 1.4, 1.5]}, "seebeck_mass_in_electron_masses": {"300 K": [3.2, 3.2, 3.1, 2.5], "600 K": [2.7, 2.7, 2.6, 2.3], "900 K": [2.3, 2.3, 2.3, 2.1]}, "highest_power_factor_over_relaxation_time_1e10_W_per_m_K2_s": {"300 K": 19, "600 K": 35, "900 K": 46}, "doping_at_that_power_factor_per_cm3": {"300 K": 3e+20, "600 K": 5e+20, "900 K": 7e+20}, "seebeck_coefficient_at_that_power_factor_microvolt_per_K": {"300 K": -161, "600 K": -174, "900 K": -182}, "gap_of_these_bands_eV": 6.07}, "ground_state": {"method": "r²SCAN+rVV10", "program": "dft", "energy_above_hull_meV_per_atom": 76, "magnetic_order": "none"}, "notes_on_the_results": {"notes": ["The bands are r²SCAN's, corrected by a fit to HSE06's own levels at 42 k-points. Near the edges the fit misses a point that is left out of it by about 3 meV, on average.", "The bands have a gap of 6.07 eV, against a gap of 5.20 eV in r²SCAN with spin–orbit coupling.", "Within 0.3 eV of their bottom, the conduction bands have minima at the zone-boundary point k = (0.5, 0.5, −0.5) (2 valleys). Here k is in the reciprocal axes of the conventional cell. Valleys with a barrier of under 15 meV between them count as one.", "The values without an axis are for grains of all orientations side by side. In so low a symmetry the axes are the conductivity's principal ones, which are found anew at each doping and temperature. It can conduct under 5% as well along the third as it does at best, so the coefficient there is of little use."]}, "run_times": {"this_property": ["r²SCAN single point (11 atoms, 60 k-points): 4 s on 4 vCPUs (Intel Xeon 6975P-C).", "r²SCAN single point (11 atoms, 256 k-points): 6 s on 16 vCPUs (Intel Xeon).", "r²SCAN single point with band energies, 2 runs (11 atoms, 60 k-points): 7 s (bands at 15 k-points) and 10 s (bands at 118 k-points) on 4 vCPUs (Intel Xeon 6975P-C).", "r²SCAN single point with band energies (11 atoms, 60 k-points, bands at 62 k-points): 11 s on 16 vCPUs (Intel Xeon).", "r²SCAN+SOC single point with band energies, 9 runs (11 atoms, 60 k-points): from 6 s (bands at 6 k-points) to 30 s (bands at 91 k-points) on 16 vCPUs, summing to 2.9 min.", "Gaussian-process model of a hybrid's correction to the bands, 3 runs: 2 to 3 s each on 4 vCPUs (Intel Xeon), summing to 8 s.", "HSE06+SOC single point with band energies, 2 runs (11 atoms, 30 k-points, light settings): 61 s (bands at 12 k-points) and 2.1 min (bands at 18 k-points) on 16 vCPUs (Intel Xeon).", "BoltzTraP2, band interpolation and Boltzmann transport (11 atoms, 7 bands, 578 irreducible k-points): 7 s on 4 vCPUs (Intel Xeon).", "BoltzTraP2, band interpolation and search for valleys (11 atoms, 7 bands, 578 irreducible k-points): 4 s on 4 vCPUs (Intel Xeon).", "Together these used 1.7 vCPU-hours."]}}